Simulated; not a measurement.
{"formula": "Nb2O3", "space_group": "C2/c", "property": "surface energy and work function", "of": {"face": "(1 1 0)", "termination": "O, with O at 0.59 Å and Nb at 0.70 Å beneath it as cut"}, "method": {"name": "r²SCAN on a slab", "program": "dft", "known_error": "In our r²SCAN tests, work functions were 0.2 eV too low on average and up to 0.7 (37 faces of 16 crystals), and five elements' mean surface energies within 21% of measurement; compounds' are untested."}, "notes": ["The surface stress is rough: in our test on one face of a metal, it went from 0.8 to 1.9 N/m with the mesh and the thickness.", "The cut breaks 23.5 Nb–O (2.14 to 2.21 Å) bonds per nm², for the two new faces together.", "The slab is bare and stoichiometric. A learned potential (PET-OMat) chose its cut and starting positions, from which r²SCAN relaxed it. A reconstruction may have been missed, and no other thickness was tried."], "caution": "The crystal's structure or ground state is in some doubt; see the notes after the results.", "structure": {"cell": {"a": 9.343, "b": 5.236, "c": 5.179, "beta": 116.91}, "sites": [["Nb", "8f", 0.0833, 0.2096, 0.032], ["O", "4e", 0, 0.4497, 0.25], ["O", "8f", 0.1802, 0.1351, 0.74]], "relaxed_in": "r²SCAN", "starting_structure": "a calculated one from the Alexandria database", "slab": {"atoms": 30, "thickness_A": 13.3, "surface_cell": {"a": 5.18, "b": 5.36, "gamma": 113.3}}}, "values": {"surface_energy_J_per_m2": 1.93, "work_function_eV": 4.12, "tensile_surface_stress_averaged_over_directions_N_per_m": -0.3, "outer_atoms_move_out_from_slab_middle_A": {"O": -0.05}}, "ground_state": {"method": "r²SCAN", "program": "dft", "energy_above_hull_meV_per_atom": 39, "magnetic_order": "none"}, "notes_on_the_results": {"notes": ["The remaining notes are on the crystal's structure and ground state.", "The crystal lies 39 meV per atom above another structure of this formula, one built by analogy with a form of TiNb₃O₆, in space group R-3."]}, "run_times": {"this_property": ["The learned potential PET-OMat, first guess at the structure, which DFT may not use (10 atoms): 7 s on 4 vCPUs (Intel Xeon).", "The learned potential PET-OMat, screening and relaxations of candidate slabs, 3 runs (at most 112 atoms): from 50 s (1 face) to 2.8 min (15 faces) on 16 vCPUs, summing to 4.8 min.", "r²SCAN relaxation in a fixed cell, 3 runs (30 atoms, 49 k-points, cell with vacuum): from 19 s (6 steps) to 42 s (9 steps) on 16 vCPUs (AMD EPYC), summing to 95 s.", "r²SCAN single point, 6 runs: from 21 s (10 atoms, 1,815 k-points) to 44 s (30 atoms, 121 k-points, cell with vacuum) on 16 vCPUs, summing to 3.4 min.", "Together these used 2.6 vCPU-hours.", "These runs were for 3 cuts of its faces together."]}}